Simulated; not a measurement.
{"formula": "TiO2", "space_group": "P4_2/mnm", "property": "a dopant's or impurity's charge states, levels and formation energy", "of": {"defect": "interstitial B"}, "series": ["Guests between the atoms in TiO2 (P4_2/mnm)", "B between the atoms in different crystals"], "results": {"r²SCAN": {"method": {"name": "r²SCAN supercell at one k-point, searched from several starting structures in PBEsol, corrected for its size, and set against HSE06's band edges, with the energies of the states that are stable or nearly so from a larger supercell of 192 atoms", "program": "VASP 6.6.1 for the supercells and the alignment of the band edges, and our DFT code for the host's permittivities, gap in HSE06 and competing phases, with our own scripts for the search, the relaxations and the size correction", "known_error": "As it's run here, against 10 measured levels of interstitials (all in Si or Ge), this method was 0.08 eV off on average, or 7% of the gap (18% at worst), where guessing mid-gap is 27% off. Any that it didn't find in the gap (2) count as at its edge. That passed our mark. The tests of the method as it's run here weren't blind: the calculation, and our rules for which values count, were refined after results on those cases had been seen, though nothing was fitted to them. Formation energies were checked only for 8 interstitial 3d metals in Si, and were 0.43 eV (16%) from measured ones on average, and mostly too low.", "formation_energies": "They are VASP's, all lowered by 0.23 eV, which is our DFT code's difference from it on single points at a charge of +3, each with its own elements. That is because VASP's PAW files here are lighter."}, "values": {"host_band_gap_in_HSE06_eV": 3.38, "stable_charges": [3, 2, 1], "further_charges_may_be_stable": true, "transition_levels": [{"charges": "+3/+2", "rests_on": "the carrier's orbital in the distorted cell without it, which avoids self-interaction", "above_valence_band_eV": 3.23, "below_conduction_band_eV": 0.15, "kind": "electron localised at the defect"}, {"charges": "+2/+1", "above_valence_band_eV": null, "below_conduction_band_eV": null}], "formation_energy_with_fermi_level_at_valence_band_top_eV": {"+3": -8.86, "+2": -5.63, "+1": null}, "formation_energy_with_fermi_level_in_mid_gap_eV": -3.79, "growth_for_these_energies": {"favours_the_defect": "most", "chemical_potentials_from_elements_at_0_K_eV": {"B": -0.83}, "in_equilibrium_with": ["solid Ti₅B₁₂O₂₆ from the Materials Project", "solid Ti₉O₁₇ from the Materials Project"]}, "unpaired_electrons": {"+3": 0, "+2": 1}}, "bader_charges": {"method": "Bader's partition of r²SCAN's density in our DFT code, on VASP's structures and spins, in units of e. They are usually much smaller than formal charges.", "by_the_cell's_charge": {"+3": {"guest": 2.42, "nearest_neighbours": [{"element": "O", "count": 4, "mean_charge": -1.43, "in_the_perfect_crystal": -1.19}]}}}, "second_code": {"method": "Our DFT code repeated the stable states in r²SCAN as single points on VASP's structures and spins, with its own PAW files and its own energies of the elements. It then searched each for a lower electronic state, with the spin free and the atoms held. The structures, the band edges, any change in a larger supercell and any hydrogen-like estimate are taken from the first calculation, so those aren't checked. For a localised carrier only the closed shell at its structure was repeated, since its energy is taken from that.", "levels_above_valence_band": {"(+3/+2)": {"VASP_eV": 3.23, "dft_eV": 3.25, "difference_as_percent_of_the_gap": 0.6}}, "formation_energy_from_the_elements_in_mid_gap": {"VASP_eV": -4.38, "dft_eV": -4.62, "difference_as_percent": -5.3}, "search_by_charge": {"+3": "It found no state more than 0.05 eV lower."}}}, "HSE06": {"method": {"name": "HSE06 supercell at one k-point, with the atoms relaxed from where r²SCAN left them after a search in PBEsol, and corrected for its size, with r²SCAN's changes of energy in a larger supercell of 192 atoms", "program": "Our DFT code, after the semilocal runs in VASP 6.6.1, with our own scripts for the search, the relaxations and the size correction", "known_error": "As it's run here, against 9 measured levels of interstitials (all in Si or Ge), this method was 0.13 eV off on average, or 12% of the gap (28% at worst), where guessing mid-gap is 26% off. Any that it didn't find in the gap (2) count as at its edge. That missed our pass mark, since it lacked over a fifth of the levels. It gave no value for 1 more. The tests of the method as it's run here weren't blind: the calculation, and our rules for which values count, were refined after results on those cases had been seen, though nothing was fitted to them."}, "values": {"host_band_gap_eV": 3.42, "stable_charges": null, "transition_levels": [{"charges": "+3/+2", "above_valence_band_eV": 3.17, "below_conduction_band_eV": 0.24}, {"charges": "+2/+1", "above_valence_band_eV": null, "below_conduction_band_eV": null}, {"charges": "+1/0", "above_valence_band_eV": null, "below_conduction_band_eV": null}], "capture_of_a_carrier": {"charge_before": 2, "captures": "hole", "zero_phonon_line_eV": 3.17, "relaxation_energy_eV": 0.99, "mean_phonon_energy_meV": 83, "huang_rhys_factor": 11.9, "classical_barrier_to_nonradiative_capture_eV": 1.2, "emission_peak_if_radiative_eV": 2.18, "emission_width_at_300_K_eV": 0.7}}}, "DD-RSH-CAM": {"method": {"name": "DD-RSH-CAM supercell at one k-point, with the atoms relaxed from where r²SCAN left them after a search in PBEsol, and corrected for its size, with r²SCAN's changes of energy in a larger supercell of 192 atoms", "program": "Our DFT code, after the semilocal runs in VASP 6.6.1, with our own scripts for the search, the relaxations and the size correction", "known_error": "As it's run here, against 9 measured levels of interstitials (all in Si or Ge), this method was 0.23 eV off on average, or 20% of the gap (54% at worst), and mostly too high, where guessing mid-gap is 26% off. Any that it didn't find in the gap (2) count as at its edge. That missed our pass mark, since it lacked over a fifth of the levels. It gave no value for 1 more. The tests of the method as it's run here weren't blind: the calculation, and our rules for which values count, were refined after results on those cases had been seen, though nothing was fitted to them."}, "values": {"host_band_gap_eV": 4.12, "stable_charges": null, "transition_levels": [{"charges": "+3/+2", "above_valence_band_eV": 3.37, "below_conduction_band_eV": 0.74}, {"charges": "+2/+1", "above_valence_band_eV": null, "below_conduction_band_eV": null}, {"charges": "+1/0", "above_valence_band_eV": null, "below_conduction_band_eV": null}], "capture_of_a_carrier": {"charge_before": 2, "captures": "hole", "zero_phonon_line_eV": 3.37, "relaxation_energy_eV": 1.19, "mean_phonon_energy_meV": 83, "huang_rhys_factor": 14.5, "classical_barrier_to_nonradiative_capture_eV": 1.0, "emission_peak_if_radiative_eV": 2.18, "emission_width_at_300_K_eV": 0.77}}}}, "formation_energy_from_the_elements_in_mid_gap": {"about": "The guest comes from its element at 0 K, and any atom that it replaces returns to its own, so no compound limits their chemical potentials. The Fermi level is in the middle of HSE06's gap, and each method has its own lowest charge there. The elements have r²SCAN's structures and magnetic orders in each method, but for weak moments and moves worth under 0.05 eV, and any change that r²SCAN found in a larger supercell is added in each. Unless it's noted otherwise, the r²SCAN and rev-vdW-DF2 values are VASP's, shifted by our DFT code's difference from it on single points in r²SCAN. The HSE06 value comes from the same code and supercells as its levels, with no dispersion forces. The rev-vdW-DF2 value comes from single points in VASP on r²SCAN's structures and spins, at each charge within 0.5 eV of the lowest in r²SCAN. HSE06's and rev-vdW-DF2's formation energies haven't been checked against measurements. The shift of VASP's values is 0.23 eV downwards.", "r²SCAN": {"program": "VASP, shifted towards our DFT code", "charge": 3, "energy_eV": -4.62}, "HSE06": {"program": "our DFT code", "charge": 3, "energy_eV": -5.22, "by_charge_with_fermi_level_at_valence_band_top_eV": {"+3": -10.34, "+2": -7.17}}, "rev-vdW-DF2": {"program": "VASP, shifted towards our DFT code", "charge": 3, "energy_eV": -4.32}, "agreement": {"on_the_sign": "they agree", "spread_eV": 0.9, "spread_as_percent_of_the_mean_size": 19}}, "explaining_quantities": {"about": "These are for the first supercell, and the charges that came out stable, except those whose energy is only an estimate. Each functional relaxes from the last one's structure, and stops once it's predicted to gain under 8 meV more (16 in r²SCAN, after its first step), so distances may be a few hundredths of an Å off its own minimum, or still the last one's. One k-point can split bonds that should be equal, by as much as 6% for a soft centre in a narrow gap, and so a splitting of that size doesn't show a real distortion. A guest's move off its site may be false too. Orbitals are Kohn–Sham ones at the supercell's one k-point, which misses the band edges, and count from that functional's own valence-band top with no correction for the cell's charge, so they aren't transition levels. The nearest atoms needn't all be bonded.", "host_band_edges_on_r²SCAN's_structure_with_the_mean_potentials_aligned": {"r²SCAN": {"valence_band_top_eV": 0.0, "conduction_band_bottom_eV": 2.19}, "HSE06": {"valence_band_top_eV": -0.63, "conduction_band_bottom_eV": 2.75}}, "r²SCAN": {"moments_and_shares": "within VASP's atomic spheres", "by_charge": {"+3": {"nearest_atoms_Å": {"O": [1.49, 1.49, 1.49, 1.5]}, "largest_move_of_a_host_atom_Å": 0.36, "the_cell's_moment_μB": 0, "highest_filled_orbital": {"eV": -0.21, "percent_on_the_guest": 0}, "lowest_empty_orbital": {"eV": 2.45, "percent_on_the_guest": 0}}, "+2": {"nearest_atoms_Å": {"O": [1.48, 1.49, 1.49, 1.5]}, "largest_move_of_a_host_atom_Å": 0.36, "percent_of_the_trapped_carrier_on_the_guest": 0}}}, "HSE06": {"moments_and_shares": "Hirshfeld's and Voronoi's, in our DFT code", "by_charge": {"+3": {"is_settled": false, "nearest_atoms_Å": {"O": [1.48, 1.49, 1.49, 1.49]}, "largest_move_of_a_host_atom_Å": 0.36, "the_cell's_moment_μB": 0, "highest_filled_orbital": {"eV": -0.21, "percent_on_the_guest": 0}, "lowest_empty_orbital": {"eV": 3.71, "percent_on_the_guest": 0}}, "+2": {"is_settled": false, "nearest_atoms_Å": {"O": [1.48, 1.48, 1.49, 1.49]}, "largest_move_of_a_host_atom_Å": 0.38, "the_cell's_moment_μB": 1, "moment_on_the_guest_μB": 0.0, "highest_filled_orbital": {"eV": 2.26, "percent_on_the_guest": 0}, "lowest_empty_orbital": {"eV": 3.69, "percent_on_the_guest": 0}}}}, "DD-RSH-CAM": {"moments_and_shares": "Hirshfeld's and Voronoi's, in our DFT code", "by_charge": {"+3": {"is_settled": false, "nearest_atoms_Å": {"O": [1.48, 1.48, 1.48, 1.49]}, "largest_move_of_a_host_atom_Å": 0.37, "the_cell's_moment_μB": 0, "highest_filled_orbital": {"eV": -0.22, "percent_on_the_guest": 0}, "lowest_empty_orbital": {"eV": 4.4, "percent_on_the_guest": 0}}, "+2": {"is_settled": false, "nearest_atoms_Å": {"O": [1.47, 1.48, 1.48, 1.48]}, "largest_move_of_a_host_atom_Å": 0.38, "the_cell's_moment_μB": 1, "moment_on_the_guest_μB": 0.0, "highest_filled_orbital": {"eV": 1.77, "percent_on_the_guest": 0}, "lowest_empty_orbital": {"eV": 4.37, "percent_on_the_guest": 0}}}}}, "structure": {"host": {"relaxed_in": "r²SCAN", "relaxed_by": "our DFT code", "cell": {"a": 4.596, "c": 2.953}, "sites": [["Ti", "2a", 0, 0, 0], ["O", "4f", 0.3046, 0.3046, 0]], "starting_structure": "a measured one from the Crystallography Open Database"}, "defect_in_r²SCAN": {"supercell_vectors_Å": [[9.193, 0.0, -2.953], [0.0, 4.596, -8.859], [4.596, 9.193, 0.0]], "the_16_nearest_atoms_from_the_guest_by_charge_Å": {"+3": [["O", 0.71, 1.1, -0.71], ["O", 1.11, -0.71, 0.7], ["O", -0.71, -1.1, -0.71], ["O", -1.11, 0.71, 0.71], ["Ti", -0.03, 2.49, 0.81], ["Ti", 0.0, -2.5, 0.81], ["Ti", 2.51, 0.01, -0.8], ["Ti", -2.52, -0.02, -0.8], ["O", 0.94, 1.47, 2.23], ["O", -1.48, 0.94, -2.22], ["O", 1.47, -0.94, -2.24], ["O", -0.93, -1.48, 2.24], ["Ti", -0.09, 2.28, -2.24], ["Ti", 0.08, -2.26, -2.28], ["Ti", -2.28, -0.06, 2.26], ["Ti", 2.31, 0.1, 2.25]], "+2": [["O", -0.72, -1.1, -0.69], ["O", 0.71, 1.1, -0.72], ["O", 1.11, -0.7, 0.7], ["O", -1.1, 0.71, 0.71], ["Ti", 0.0, -2.49, 0.79], ["Ti", -0.03, 2.5, 0.8], ["Ti", 2.5, 0.0, -0.81], ["Ti", -2.52, -0.01, -0.82], ["O", 0.94, 1.47, 2.22], ["O", -0.93, -1.47, 2.23], ["O", -1.48, 0.94, -2.23], ["O", 1.48, -0.93, -2.25], ["Ti", -0.09, 2.28, -2.26], ["Ti", -2.29, -0.06, 2.25], ["Ti", 0.04, -2.25, -2.29], ["Ti", 2.32, 0.1, 2.24]]}}}, "notes": {"on all the methods": ["Charges from +3 to −1 were calculated, in a supercell of 78 atoms whose images lie 9.7 Å apart. There, at one mean-value k-point, away from Γ, VASP relaxed 31 defect structures with PBEsol, and then, with r²SCAN, the best at each charge that the defect held. A relaxation stops, often at its first step in the second functional, once it is predicted to gain under 4 meV more in the first or 8 meV in the second (16 after its first step), and that gain is counted. One that runs out of steps may have up to 50 meV left. The size correction (after Kumagai and Oba) uses a static permittivity of over 200. Of the structures in PBEsol, 12 began from random places, at a charge of +3. Where PBEsol left other forms near the best there, the lowest few were relaxed in r²SCAN too. That stage, with its finds carried to nearby charges, lowered the first supercell's own state by 0.09 eV at +3.", "Only its likeliest places and some random ones were calculated, so a lower one may have been missed.", "A guest that takes a host atom's site, and leaves that atom between the others, can count as this defect too, but the search often misses such forms. The values aren't compared with those of the two as separate defects, which may cost less.", "Only the nearest neighbours are listed, so longer bonds may be left out.", "Every value leaves out spin–orbit coupling, which in r²SCAN hardly changes the host's gap.", "The host was relaxed with its symmetry kept. On a coarser k-mesh that both codes took, VASP's gap with the supercell's PAW files differs from our DFT code's in HSE06 by −0.077 eV (−2.3%), and in DD-RSH-CAM by −0.083 eV (−2.1%). The conduction-band bottom is set by our DFT code's gap, so depths below it from VASP's cells would change by as much against VASP's own.", "DD-RSH-CAM's share of exact exchange comes from the electronic permittivity in r²SCAN, and wasn't made self-consistent. Fitted to the screening in the random-phase approximation on r²SCAN's bands, its inverse range is 1.44 Å⁻¹.", "The search can still miss a lower structure. In 91 settled defects of a random sample, twelve further random starting structures at each charge that they held lowered the least energy at some Fermi level by over 0.1 eV in 11, in r²SCAN's first supercell. The median of those falls was 0.4 eV (17% of the gap), and the largest 1.9 eV. Counting unstable charges too, 27 of 424 states fell by over 0.1 eV. This record's values include no such further random structures.", "At a charge of +3, the stage with random starts replaced the search's earlier state, for a gain of under 0.5 eV. That earlier state didn't go on to any larger supercell or hybrid, where it could be the lower. ", "To scale any error here, 0.1 eV is 3% of this crystal's gap in HSE06. The tests and other runs of ours that the methods' notes cite mostly used earlier builds of the programs."], "on r²SCAN": ["Aligned by the mean electrostatic potential, HSE06's valence-band top lies 0.63 eV below r²SCAN's, and its conduction-band bottom 0.56 eV above r²SCAN's, whose gap is 2.19 eV with the supercell's settings. Unless it is said below, a deep level stays put while those edges move, so its depth changes by that edge's shift.", "With r²SCAN, VASP also relaxed the states that are stable or nearly so in a larger supercell, of 192 atoms whose images lie 13.0 Å apart, and corrected them likewise. That changed their energies by +0.12 eV at +3 and +0.03 eV at +2 with the electron trapped. The results include those changes, while the structures and the relaxation that follows a capture are the first cell's. Any other charge takes the change of the nearest one that was repeated without a trapped carrier. Counting from the valence-band top, the first cell alone gave (+3/+2) at 3.31 eV; (+2/+1) not settled; (+1/0) not settled. A still larger cell might move the formation energy by up to as much again, either way.", "At the level (+3/+2) the electron is localised on and around one Ti (one with 6 O neighbours). Its energy is taken from the orbital that it fills, in the distorted cell with that orbital empty, since r²SCAN would spread it out, and moves with the conduction-band bottom from r²SCAN to HSE06. The level (+2/+1) isn't given: a further electron may well be held like the one before it, but this method can't show how deeply. It isn't known whether the defect can turn negative.", "At a charge of +3, it has 4 O at 1.49 Å. At a charge of +2 the defect has the localised electron. 46% of its orbital is on one Ti, with 30% on another Ti nearby. The first Ti's 6 bonds to O, of 1.88 to 2.10 Å, change by between −0.02 and +0.07 Å.", "From its element at 0 K, whatever else that would form, it costs 0.83 eV less.", "Of that relaxation, 0.33 eV is the correction for the cell's size, mostly for the ions' polarisation beyond it. The motion and its forces are only those within the cell. By the forces that set off that motion, the phonons' mean energy is 84 meV, and so the Huang–Rhys factor is 8.4. That makes the band 0.57 eV wide at half its height in the cold, and 0.59 eV at 300 K. The two states' parabolas cross 2.3 eV up, which is the classical barrier to capture without light. Any error in HSE06's gap passes into these energies. Stiff modes rule the phonons' mean energy, so the Huang–Rhys factor is a lower bound. In our tests of an earlier version of this method in GaN, emission peaks were 0.15 to 0.9 eV too low, or 4 to 26% of its gap.", "Whether a charge more negative than +1 is stable isn't known, since that turns on an energy that this method can't give.", "These numbers aren't settled, and are only for information. With the Fermi level at the valence-band top, the formation energy came out at −2.25 eV or less at a charge of +1 and 1.12 eV or less at 0. A bound isn't a run's energy, but that of the next charge with a weakly bound carrier added.", "O₂ is taken as no richer than at 1000 K and 1 bar, and all else is at 0 K. With the Fermi level less than 2.95 eV above the valence-band top its energy is below zero, so it would form until it had pushed the Fermi level back.", "In such a compound of Ti, HSE06's gap may be too wide as well as too narrow, and the levels' depths err with it. The edges' error also passes into the formation energies of charged states, and of those with a shallow or localised carrier.", "The chemical potentials rest on energies at 0 K in r²SCAN, by our DFT code, of the elements, the host and any competing phases, each relaxed within its symmetry and searched for lower magnetic states in small cells. Those phases were picked from lists of known and predicted crystals by earlier calculations and learned potentials' estimates, so one may have been missed. Unmeasured cells that seem to be only the host with a little of the guest weren't counted.", "The potentials depend on a compound of which our lists have no measured structure. If it isn't really so stable, the defect would usually cost less."], "on HSE06": ["Our DFT code then relaxed the perfect cell and two of the defect's structures in HSE06, on the same lattice. The perfect cell's atoms moved by up to 0.02 Å, which gained 0.06 eV, and the defect's structures were given the same moves beforehand. The valence-band top and the gap of 3.42 eV are HSE06's by our DFT code for the crystal's own cell, whose atoms were relaxed likewise, but on a k-mesh and with its symmetry kept. That widened the gap by 0.04 eV.", "At each structure's end our DFT code searched for a lower electronic state, with the net spin free. The atoms were held in that search, so it can miss a state that is lower only once they have moved. For the states that count it found none more than 0.03 eV lower.", "With r²SCAN, VASP also relaxed the states that are stable or nearly so in a larger supercell, of 192 atoms whose images lie 13.0 Å apart, and corrected them likewise. That changed their energies by +0.12 eV at +3 and +0.03 eV at +2. HSE06 wasn't run in that cell, and its energies at those charges are given the same changes. Any other charge takes the change of the nearest one that was repeated without a trapped carrier. Where its own electron is spread and not trapped, that state takes the change of the one without it.", "As the Fermi level rises through the gap, the defect's charge seems to go from +3 to +2, then +1, then 0. (+3/+2) lies 3.17 eV above the valence-band top and 0.24 eV below the conduction-band bottom. (+2/+1) isn't settled: at a charge of +1, a further electron may well be held like the one before it, but this method can't show by how much. (+1/0) isn't settled: at a charge of +1, a further electron may well be held like the one before it, but this method can't show by how much. It isn't known whether the defect can turn negative.", "That study's energy at a charge of +2 isn't plain r²SCAN's, whose self-interaction tends to spread a carrier. The trapped electron's energy is taken from its orbital, as calculated in the same structure without that carrier. Not all of that study's levels are settled.", "At a charge of +3, it has 4 O at 1.49 Å. At a charge of +2, with one unpaired electron and 76% of the atoms' spin on one Ti, it has 4 O at 1.48 Å.", "The defect's own relaxation in HSE06 gained 0.08 eV at +3 and 0.14 eV at +2.", "At a charge of +2 the defect can capture a hole from the valence-band top, which frees 3.17 eV. The atoms then move, by 1.5 amu^½ Å in mass-weighted distance, and give 0.99 eV to phonons, so the emission peaks at 2.18 eV. Of that relaxation, 0.33 eV is the correction for the cell's size, mostly for the ions' polarisation beyond it. The motion and its forces are only those within the cell. By the forces that set off that motion, the phonons' mean energy is 83 meV, and so the Huang–Rhys factor is 12. That makes the band 0.68 eV wide at half its height in the cold, and 0.70 eV at 300 K. The two states' parabolas cross 1.2 eV up, which is the classical barrier to capture without light. Any error in HSE06's gap passes into these energies. Stiff modes rule the phonons' mean energy, so the Huang–Rhys factor is a lower bound. This hybrid's light, as it's calculated here, wasn't checked against measurement.", "In such a compound of Ti, HSE06's gap may be too wide as well as too narrow, and the levels' depths err with it."], "on DD-RSH-CAM": ["Our DFT code then relaxed the perfect cell and two of the defect's structures in DD-RSH-CAM, on the same lattice. The perfect cell's atoms moved by up to 0.02 Å, which gained 0.12 eV, and the defect's structures were given the same moves beforehand. The valence-band top and the gap of 4.12 eV are DD-RSH-CAM's by our DFT code for the crystal's own cell, whose atoms were relaxed likewise, but on a k-mesh and with its symmetry kept. That widened the gap by 0.07 eV. DD-RSH-CAM's share of exact exchange falls from 100% at short range to 14% at long range, which is the inverse of the crystal's electronic permittivity, and is half way between at 0.3 Å. Where a band edge is made of d levels whose shell isn't full, DD-RSH-CAM's gap can be far too wide: by 1 to 3 eV in the monoxides from MnO to NiO (Liu et al., 2020, J. Phys.: Condens. Matter 32, 015502). In our tests it is 0.7 eV too wide in TiO₂, whose shell is empty, and in LiCoO₂, whose cobalt has no moment, it is 6.5 eV where HSE06 gives 4.2.", "At each structure's end our DFT code searched for a lower electronic state, with the net spin free. The atoms were held in that search, so it can miss a state that is lower only once they have moved. For the states that count it found none more than 0.03 eV lower.", "With r²SCAN, VASP also relaxed the states that are stable or nearly so in a larger supercell, of 192 atoms whose images lie 13.0 Å apart, and corrected them likewise. That changed their energies by +0.12 eV at +3 and +0.03 eV at +2. DD-RSH-CAM wasn't run in that cell, and its energies at those charges are given the same changes. Any other charge takes the change of the nearest one that was repeated without a trapped carrier. Where its own electron is spread and not trapped, that state takes the change of the one without it.", "As the Fermi level rises through the gap, the defect's charge seems to go from +3 to +2, then +1, then 0. (+3/+2) lies 3.37 eV above the valence-band top and 0.74 eV below the conduction-band bottom. (+2/+1) isn't settled: at a charge of +1, a further electron may well be held like the one before it, but this method can't show by how much. (+1/0) isn't settled: at a charge of +1, a further electron may well be held like the one before it, but this method can't show by how much. It isn't known whether the defect can turn negative.", "That puts (+3/+2) 0.15 eV below HSE06's conduction-band bottom. That study's energy at a charge of +2 isn't plain r²SCAN's, whose self-interaction tends to spread a carrier. The trapped electron's energy is taken from its orbital, as calculated in the same structure without that carrier. Not all of that study's levels are settled.", "At a charge of +3, it has 4 O at 1.48 Å. At a charge of +2, with one unpaired electron and 84% of the atoms' spin on one Ti, it has 4 O at 1.48 Å.", "The defect's own relaxation in DD-RSH-CAM gained 0.09 eV at +3 and 0.31 eV at +2.", "At a charge of +2 the defect can capture a hole from the valence-band top, which frees 3.37 eV. The atoms then move, by 1.5 amu^½ Å in mass-weighted distance, and give 1.19 eV to phonons, so the emission peaks at 2.18 eV. Of that relaxation, 0.35 eV is the correction for the cell's size, mostly for the ions' polarisation beyond it. The motion and its forces are only those within the cell. By the forces that set off that motion, the phonons' mean energy is 83 meV, and so the Huang–Rhys factor is 14. That makes the band 0.74 eV wide at half its height in the cold, and 0.77 eV at 300 K. The two states' parabolas cross 1.00 eV up, which is the classical barrier to capture without light. Any error in DD-RSH-CAM's gap passes into these energies. Stiff modes rule the phonons' mean energy, so the Huang–Rhys factor is a lower bound. This hybrid's light, as it's calculated here, wasn't checked against measurement."]}, "run_times": ["HSE06 single point, with a search for lower states, in our DFT code, 2 runs (78 to 79 atoms): 9 to 18 s each on one H200.", "HSE06 relaxation, with a search for lower states, in our DFT code, 3 runs (78 to 79 atoms): 17 to 31 s each on one H200.", "HSE06 band edges of the host in our DFT code (6 atoms): 11 s on 16 vCPUs (AMD EPYC).", "HSE06 relaxation of the host's own cell in our DFT code (6 atoms): 34 s on 8 vCPUs (Intel Xeon).", "HSE06 band edges of the host in our DFT code (6 atoms): 11 s on 8 vCPUs (AMD EPYC).", "DD-RSH-CAM single point, with a search for lower states, in our DFT code, 2 runs (78 to 79 atoms): 15 to 24 s each on one H200.", "DD-RSH-CAM relaxation, with a search for lower states, in our DFT code, 3 runs (78 to 79 atoms): 18 to 58 s each on one H200.", "DD-RSH-CAM band edges of the host in our DFT code (6 atoms): 13 s on 16 vCPUs (AMD EPYC).", "DD-RSH-CAM relaxation of the host's own cell in our DFT code (6 atoms): 21 s on 8 vCPUs (AMD EPYC).", "DD-RSH-CAM band edges of the host in our DFT code (6 atoms): 43 s on 8 vCPUs (Intel Xeon).", "HSE06 single point of a reference in our DFT code (12 atoms): 20 s on 8 vCPUs (AMD EPYC).", "r²SCAN single point, with a search for lower states, in our DFT code, 3 runs (78 to 79 atoms): 33 to 75 s each on 8 vCPUs (AMD EPYC, Intel Xeon).", "r²SCAN single point of a reference in our DFT code (12 atoms): 4 s on 8 vCPUs (AMD EPYC)."]}